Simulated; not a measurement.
{"formula": "NiMnPdS4", "space_group": "Imma", "property": "electric field gradients and quadrupole couplings", "method": {"name": "r²SCAN", "program": "our DFT code", "known_error": "In our tests on 74 crystals, none a known magnet or with a U, 83 quadrupole couplings lay typically 10% from the measured ones, but small ones can be far off, and in four salts with nearly degenerate d orbitals Fe's Mössbauer splittings were mostly 1.6 to 3 times too large."}, "notes": ["The gradients are for atoms at rest. Vzz is the tensor's principal value of largest size. A coupling is the size of eQVzz/h, for the isotope's tabulated quadrupole moment Q (Stone, IAEA, INDC(NDS)-0833, 2021). A site's number counts its element's sites in the structure's order.", "The gradient at Ni is less sure than the known error says. In our repeats of gradients over 0.3 × 10²¹ V/m² that passed our other checks, our DFT code's and VASP's sizes differed by over a quarter at 17 of 48 sites of Ni and 12 of 44 of Ir, against 4% of all others.", "The gradients are those of the magnetic state, whose order, uneven filling of the orbitals or slight distortion can give a site a gradient or an asymmetry that the structure's symmetry forbids. Where it makes a site's atoms differ, the largest is given. An NQR line leaves out the hyperfine field of that order, which would split it.", "The remaining notes are on the crystal's structure and ground state.", "Without a U, r²SCAN can turn an insulating sulfide or selenide with moments into a metal, as r²SCAN did GaV₄S₈ in our tests, though most such metals had no gap in HSE06 either.", "r²SCAN can give a metal moments that are too large, or that the real one lacks, and can choose the wrong order."], "caution": "Some of these results are doubtful; see the notes after them.", "values": {"sites": {"Ni": {"Vzz_1e21_V_per_m2": 1.84, "asymmetry": 0.47, "isotope": "61Ni", "quadrupole_coupling_size_MHz": 7.21, "highest_NQR_line_MHz": 3.74}, "Mn": {"Vzz_1e21_V_per_m2": -2.14, "asymmetry": 0.05, "Vzz_axis": "at 30° to its shortest bond (to S)", "isotope": "55Mn", "quadrupole_coupling_size_MHz": 17.0, "highest_NQR_line_MHz": 5.11}, "Pd": {"Vzz_1e21_V_per_m2": null}, "S1": {"Vzz_1e21_V_per_m2": 3.15, "asymmetry": 0.57, "isotope": "33S", "quadrupole_coupling_size_MHz": 5.28, "highest_NQR_line_MHz": 2.78}, "S2": {"Vzz_1e21_V_per_m2": -3.4, "asymmetry": 0.54, "isotope": "33S", "quadrupole_coupling_size_MHz": 5.7, "highest_NQR_line_MHz": 2.99}}}, "structure": {"cell": {"a": 6.891, "b": 6.976, "c": 9.71}, "sites": [["Ni", "4a", 0, 0, 0], ["Mn", "4c", 0.25, 0.25, 0.25], ["Pd", "4e", 0, 0.25, 0.6257], ["S", "8h", 0, 0.0217, 0.2347], ["S", "8i", 0.2233, 0.25, 0.0103]], "relaxed_in": "r²SCAN", "starting_structure": "a calculated one from the Alexandria database"}, "ground_state": {"method": "r²SCAN", "program": "our DFT code", "energy_above_hull_meV_per_atom": 73, "magnetic_order": "ferrimagnetic"}, "notes_on_the_results": {"notes": ["In 10²¹ V/m², Vzz comes out as +0.8 (asymmetry 0.09) at Pd. That isn't given as a value, since it's what is left of large parts that cancel, on which our codes have disagreed.", "Among the atoms of Mn, Vzz lies along 2 different directions.", "By Löwdin's projections, Mn's d orbitals hold 5.46 electrons, and dxy + dx²−y² − (dxz + dyz)/2 − dz² is −0.03, with z along the axis of Vzz. These counts move charge from anions to cations, so they compare only between sites with like neighbours, and to about 0.03 electron. A positive imbalance makes Vzz more positive, but uneven p orbitals, which aren't counted, often outweigh it.", "At Ni, S1 and S2, a coarser mesh of k-points may change the gradient by up to a quarter, or by 0.04 × 10²¹ V/m² where it is small."]}, "run_times": {"this_property": ["Our DFT code, r²SCAN single point with electric field gradients, 2 runs (14 atoms, spin-polarised): 46 s (7×7×7 k-mesh) and 75 s (9×9×9 k-mesh) on 16 vCPUs (AMD EPYC).", "Our DFT code, r²SCAN single point (14 atoms, 8×8×8 k-mesh, spin-polarised): 72 s on 16 vCPUs (AMD EPYC).", "Together these used 51 vCPU-minutes."]}}